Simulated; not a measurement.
{"formula": "LiFe6Ge4", "space_group": "R-3m", "property": "surface energy and work function", "of": {"face": "(1 0 -1 1)", "terminations": ["Li, with FeGe at 0.50 Å beneath it as cut", "FeGe, with Ge at 0.92 Å beneath it as cut"]}, "method": {"name": "r²SCAN on a slab", "program": "dft", "known_error": "In our r²SCAN tests on four faces of Fe and Ni, work functions were 0.25 to 1.0 eV too low, and Fe's mean surface energy matched measurement; other magnets' are untested."}, "notes": ["The slab was started in the crystal's magnetic order, and no other was tried at the face.", "The surface stress is rough: in our test on one face of a metal, it went from 0.8 to 1.9 N/m with the mesh and the thickness.", "The moments are sizes, for each element's outermost atoms, however deep those lie. Each is within a sphere whose radius is about 0.4 of its atom's shortest bond, so a change in that bond at the face changes the value by that alone.", "The cut breaks 23.6 Fe–Ge (2.51 to 2.56 Å), 11.8 Fe–Fe (2.57 Å) and 11.8 Li–Ge (2.50 to 2.91 Å) bonds per nm², for the two new faces together.", "The slab's two sides differ, so its energy and stress are their means, and any pair of numbers is in the order of the terminations.", "The slab is bare and stoichiometric. A learned potential (PET-OMat) chose its cut and starting positions, from which r²SCAN relaxed it, with its middle held. A reconstruction may have been missed, and no other thickness was tried.", "The remaining notes are on the crystal's structure and ground state.", "r²SCAN can give a metal moments that are too large, or that the real one lacks, and can choose the wrong order."], "values": {"mean_surface_energy_J_per_m2": 1.32, "work_function_eV": [3.8, 4.58], "mean_tensile_surface_stress_averaged_over_directions_N_per_m": 2.1, "outer_atoms_move_out_from_slab_middle_A": [{"Li": -0.15}, {"Ge": 0.07, "Fe": -0.16}], "moment_within_spheres_of_topmost_atoms_μB": [{"Fe": 2.85}, {"Fe": 2.85}], "their_moment_within_spheres_in_the_crystal_μB": [{"Fe": 2.58}, {"Fe": 2.58}]}, "structure": {"cell": {"a": 5.043, "c": 19.687}, "sites": [["Li", "3a", 0, 0, 0], ["Fe", "18h", 0.1698, 0.8302, 0.2298], ["Ge", "6c", 0, 0, 0.1269], ["Ge", "6c", 0, 0, 0.3328]], "relaxed_in": "r²SCAN", "starting_structure": "a measured one from the Crystallography Open Database", "slab": {"atoms": 66, "thickness_A": 12.8, "surface_cell": {"a": 5.04, "b": 13.44, "gamma": 90.0}}}, "ground_state": {"method": "r²SCAN", "program": "dft", "energy_above_hull_meV_per_atom": 0, "magnetic_order": "antiferromagnetic"}, "notes_on_the_results": {"notes": ["Another cut of this face gives 1.32 J/m²."]}, "run_times": {"this_property": ["The learned potential PET-OMat, first guess at the structure, which DFT may not use (22 atoms): 8 s on 4 vCPUs (Intel Xeon).", "The learned potential PET-OMat, screening and relaxations of candidate slabs, 3 runs (at most 96 atoms): from 43 s (1 face) to 3.1 min (7 faces) on 16 vCPUs, summing to 5.4 min.", "r²SCAN relaxation in a fixed cell, 4 runs (spin-polarised, cell with vacuum): from 33 s (22 atoms, 64 k-points, 5 steps) to 4.8 min (66 atoms, 24 k-points, 5 steps) on 16 vCPUs, summing to 12 min.", "r²SCAN single point, 4 runs (spin-polarised, cell with vacuum): from 28 s (22 atoms, 121 k-points) to 3.6 min (66 atoms, 44 k-points) on 16 vCPUs, summing to 10 min.", "r²SCAN single point (22 atoms, 605 k-points, spin-polarised): 2.0 min on 4 vCPUs (AMD EPYC 9R45).", "r²SCAN single point, 3 runs (spin-polarised): from 8 s (66 atoms, 55 k-points, cell with vacuum) to 9 s (22 atoms, 880 k-points) on one H100 GPU, summing to 24 s.", "r²SCAN relaxation in a fixed cell (66 atoms, 24 k-points, spin-polarised, cell with vacuum, 5 steps): 8 s on one H100 GPU.", "Together these used 7.6 vCPU-hours and 33 s of an H100.", "These runs were for 5 cuts of its faces together."]}}